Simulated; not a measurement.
{"formula": "ErPO4", "space_group": "I4_1/amd", "property": "relaxed structure and ground state", "method": {"name": "AM05", "program": "VASP 6.6.1", "in_general": "The crystal is relaxed with density functional theory in VASP, a plane-wave PAW code, using AM05, a GGA functional, with spin. DFT starts from a learned potential's guess (PET-MAD or PET-OMat) where that lies near the starting structure, and from the starting structure too where the guess goes far. A few collinear magnetic orders are tried wherever a moment survives, and the relaxation keeps the starting symmetry unless such an order lowers it. All this is at 0 K, for perfectly ordered crystals, without zero-point energy, spin–orbit coupling, a Hubbard U or long-range dispersion forces. VASP gives the energies, forces and stresses, and our own optimiser moves the atoms and the cell, with the stress corrected for the finite cutoff.", "caveats": ["Holding 4f in the core can leave false steps in formation energy against La and Lu, which keep it in the valence. We haven't measured them in AM05. A frozen 4f shell overstates the lanthanides' contraction. In our r²SCAN tests against measured cells, insulators' volumes were typically 2% too large with Pr or Nd and 1 to 2% too small with Dy to Tm, against 0.5% too large with Y, La or Lu.", "Our PAW files hold the 4f electrons of Er in the core, as those of a trivalent ion, so its 4f moments and levels are left out unless a method treats that shell by name."]}, "notes": ["Er is calculated as trivalent, with its 4f electrons held in the core, so their moment and levels are left out.", "Holding 4f in the core can leave false steps in formation energy against La and Lu, which keep it in the valence. We haven't measured them in AM05. A frozen 4f shell overstates the lanthanides' contraction. In our r²SCAN tests against measured cells, insulators' volumes were typically 2% too large with Pr or Nd and 1 to 2% too small with Dy to Tm, against 0.5% too large with Y, La or Lu."], "structure": {"origin_choice": 2, "cell": {"a": 6.852, "c": 5.954}, "sites": [["Er", "4a", 0, 0.75, 0.125], ["P", "4b", 0, 0.25, 0.375], ["O", "16h", 0, 0.0741, 0.2122]], "relaxed_in": "AM05", "starting_structure": "a measured one from the Crystallography Open Database", "before_relaxation": {"space_group": "I4_1/amd", "origin_choice": 2, "cell": {"a": 6.851, "c": 5.997}, "sites": [["Er", "4a", 0, 0.75, 0.125], ["P", "4b", 0, 0.25, 0.375], ["O", "16h", 0, 0.0743, 0.216]]}}, "values": {"volume_Å3_per_atom": 11.65, "density_g_per_cm3": 6.23, "band_gap_eV": 6.17, "least_direct_gap_eV": 6.17, "magnetic_order_without_4f_moments": "none"}, "measured": ["Measured at an unlisted temperature: a = 6.851 Å and c = 5.997 Å (Ni et al., American Mineralogist 80, 21, 1995; COD 9001658). The relaxed volume is 0.7% smaller. In the measured cell, the relaxed fractional coordinates put every atom within 0.03 Å of its measured place."], "notes_on_the_results": {"notes": ["Relaxed ErPO₄: space group I4_1/amd, 12 atoms in the primitive cell, 11.65 Å³ per atom, 6.23 g/cm³", "Neighbours: Er has 8 O (4 at 2.28 and 4 at 2.34 Å) [distorted ErO₈ triangular dodecahedron]. P has 4 O at 1.55 Å. O has 1 P at 1.55 Å and 2 Er at 2.28 and 2.34 Å. The shortest Er–Er distance is 3.74 Å.", "Elemental O couldn't be calculated in AM05, so there is no formation energy.", "Magnetism: no moments survive from a start with parallel spins. Er's 4f moment is left out, since its 4f electrons are held in the core.", "Band gap (AM05): 6.17 eV, direct, at Γ."]}, "run_times": {"this_calculation": ["VASP, AM05 single point, 2 runs (12 atoms): 35 s (32 k-points, spin-polarised, light settings) and 44 s (144 k-points) on 16 vCPUs (AMD EPYC).", "The learned potential PET-OMat, finite-difference Hessian to precondition DFT's relaxation (12 atoms): 9 s on 4 vCPUs (AMD EPYC).", "VASP, AM05 relaxation (12 atoms, 32 k-points, 3 steps): 41 s on 16 vCPUs (AMD EPYC).", "VASP, AM05 single point with band energies (12 atoms, 4×4×4 k-mesh, bands at 53 k-points): 38 s on 16 vCPUs (Intel Xeon).", "Together these used 43 vCPU-minutes."]}}